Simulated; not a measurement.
{"formula": "V4O7", "space_group": "P-1", "property": "relaxed structure and ground state", "method": {"name": "PBEsol", "program": "VASP 6.6.1", "in_general": "The crystal is relaxed with density functional theory in VASP, a plane-wave PAW code, using PBEsol, a GGA functional, with spin. DFT starts from a learned potential's guess (PET-MAD or PET-OMat) where that lies near the starting structure, and from the starting structure too where the guess goes far. A few collinear magnetic orders are tried wherever a moment survives, and the relaxation keeps the starting symmetry unless such an order lowers it. All this is at 0 K, for perfectly ordered crystals, without zero-point energy, spin–orbit coupling, a Hubbard U or long-range dispersion forces. VASP gives the energies, forces and stresses, and our own optimiser moves the atoms and the cell, with the stress corrected for the finite cutoff.", "caveats": ["The ground state's runs didn't search the filling of the open d or f shell, so a state of lower energy, perhaps with a gap, may have been missed."]}, "structure": {"cell": {"a": 5.483, "b": 6.726, "c": 6.977, "alpha": 64.32, "beta": 70.53, "gamma": 75.02}, "sites": [["V", "2i", 0.1789, 0.1043, 0.2594], ["V", "2i", 0.1862, 0.0924, 0.7624], ["V", "2i", 0.2819, 0.6297, 0.5836], ["V", "2i", 0.2908, 0.6297, 0.0807], ["O", "2i", 0.0271, 0.1719, 0.0194], ["O", "2i", 0.0841, 0.3909, 0.257], ["O", "2i", 0.1703, 0.7753, 0.2979], ["O", "2i", 0.206, 0.947, 0.5648], ["O", "2i", 0.3543, 0.3339, 0.5915], ["O", "2i", 0.3994, 0.5334, 0.8392], ["O", "2i", 0.4718, 0.8976, 0.8614]], "relaxed_in": "PBEsol", "starting_structure": "a measured one from the Crystallography Open Database", "before_relaxation": {"space_group": "P-1", "cell": {"a": 5.514, "b": 6.797, "c": 7.004, "alpha": 63.97, "beta": 70.7, "gamma": 75.46}, "sites": [["V", "2i", 0.1816, 0.0997, 0.2593], ["V", "2i", 0.1856, 0.104, 0.7573], ["V", "2i", 0.2655, 0.6385, 0.5852], ["V", "2i", 0.296, 0.6242, 0.0789], ["O", "2i", 0.0247, 0.1714, 0.0194], ["O", "2i", 0.092, 0.4056, 0.254], ["O", "2i", 0.1695, 0.7746, 0.2974], ["O", "2i", 0.2045, 0.95, 0.5675], ["O", "2i", 0.3571, 0.328, 0.5918], ["O", "2i", 0.3945, 0.5276, 0.8405], ["O", "2i", 0.4582, 0.8896, 0.8714]]}}, "values": {"volume_Å3_per_atom": 9.85, "density_g_per_cm3": 4.84, "formation_energy_eV_per_atom": -2.42, "band_gap_eV": 0.0, "magnetic_order": "ferromagnetic", "net_spin_moment_μB_per_formula_unit": 6.0, "largest_atomic_spin_moment_μB": 1.21}, "measured": ["Measured at an unlisted temperature: a = 5.514 Å, b = 6.797 Å, c = 7.004 Å, α = 63.97°, β = 70.70° and γ = 75.46° (Marezio et al., Journal of Solid State Chemistry 6, 419, 1973; COD 1528718). The relaxed volume is 1.9% smaller. In the measured cell, the relaxed fractional coordinates put every atom within 0.11 Å of its measured place."], "notes_on_the_results": {"notes": ["Relaxed V₄O₇: space group P-1, 22 atoms in the primitive cell, 9.85 Å³ per atom, 4.84 g/cm³", "Neighbours: V1, V2, V3 and V4 have 6 O at 1.81 to 2.12 Å [VO₆ octahedron, uneven bonds, angles 77 to 106°]. O1 and O4 have 4 V at 1.94 to 2.10 Å. O2, O5, O6 and O7 have 3 V at 1.81 to 2.02 Å. O3 has 4 V (1 at 1.99, 2 at 2.03 and 1 at 2.12 Å). The shortest V–V distance is 2.74 Å.", "Formation energy: −2.420 eV per atom, from bcc V (space group Im-3m) and O₂ molecules.", "Magnetism: ferromagnetic, with a net moment of 6.00 μB per formula unit (μ₀M = 0.645 T). The moments within atomic spheres, whose radii are about 0.4 of each atom's shortest bond and so grow with it, are V1 1.06, V2 1.08, V3 1.21, V4 1.16, O2 −0.06, O5 −0.06, O6 −0.06, O7 −0.06 μB.", "This is the lowest state found from 26 collinear starts. On the structure relaxed from parallel spins, rougher runs with fewer k-points give the states these energies in meV per V, by the share of pairs that are opposed: parallel, 0; none of V4–V4 at 2.74 Å, none of V1–V2 at 2.74 Å, all of V3–V3 at 2.81 Å, none of V1–V3 at 2.88 Å, none of V1–V2 at 3.37 Å, none of V2–V3 at 3.40 Å and all at 3.47 Å, +21; none of V4–V4 at 2.74 Å, none of V1–V2 at 2.74 Å, all of V3–V3 at 2.81 Å, none of V1–V3 at 2.88 Å, none of V1–V2 at 3.37 Å, all of V2–V3 at 3.40 Å and none at 3.47 Å, +27; all of V4–V4 at 2.74 Å, none of V1–V2 at 2.74 Å, none of V3–V3 at 2.81 Å, none of V1–V3 at 2.88 Å, none of V1–V2 at 3.37 Å, none of V2–V3 at 3.40 Å and none at 3.47 Å, +36. With each relaxed and with the full k-points, the best other state of short period (none of V4–V4 at 2.74 Å, all of V1–V2 at 2.74 Å, none of V3–V3 at 2.81 Å, none of V1–V3 at 2.88 Å, all of V1–V2 at 3.37 Å, none of V2–V3 at 3.40 Å and none at 3.47 Å) lies 23 meV per V higher. An order that turns over less often, as with two layers up and two down, or unevenly, as with one spin in four, lies closer to parallel spins, at +12.5 meV per V with the full k-points, but isn't counted as the best other state. The list leaves out further states, from +31 up.", "Band gap (PBEsol): none, so it is a metal. The density of states at the Fermi level, averaged over about 0.1 eV, is 0.48 per eV per atom. Its spin polarisation is 95%, in favour of the majority spin. It is on the verge of being a half-metal, and isn't counted as one: the minority spin has a gap of 2.89 eV, with the Fermi level within 0.05 eV of its upper edge."]}, "run_times": {"this_calculation": ["The learned potential PET-OMat, first guess at the structure, which DFT may not use (22 atoms): 8 s on 4 vCPUs (Intel Xeon).", "VASP, PBEsol single point, 34 runs: from 85 s (22 atoms, 64 k-points, light settings) to 2.3 h (44 atoms, 120 k-points, spin-polarised) on 32 vCPUs, summing to 8.7 h.", "The learned potential PET-OMat, finite-difference Hessian to precondition DFT's relaxation, 6 runs: from 12 s (22 atoms) to 17 s (44 atoms) on 4 vCPUs, summing to 89 s.", "VASP, PBEsol relaxation, 7 runs (spin-polarised): from 58 min (22 atoms, 96 k-points, 9 steps) to 4.0 h (44 atoms, 48 k-points, 10 steps) on 32 vCPUs, summing to 17 h.", "VASP, PBEsol single point with band energies (22 atoms, 240 k-points, bands at 366 k-points, spin-polarised): 36 min on 32 vCPUs (AMD EPYC).", "Together these used 837 vCPU-hours."]}}